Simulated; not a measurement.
{"formula": "ZrW4O12", "space_group": "I4/mmm", "property": "relaxed structure and formation energy", "method": {"name": "r²SCAN+U (U = 3 eV on W)", "program": "dft", "known_error": "On oxides and halides with a U in our tests, it missed measured formation enthalpies by 0.03 eV per atom and volumes by 1% on average. Its competing phases and elements may have used any of our builds. Put on one zero, their energies agreed within 0.13 meV per atom in nine of ten, but about one magnetic run in fifty ended in another state."}, "notes": ["A learned potential took the relaxation's first steps, and DFT finished it. No distortion of lower symmetry was looked for, except any that an order of spins or orbitals brings, so the crystal may be unstable against one.", "The values with spin–orbit coupling rest on a further run, with no atom moved and the spins started along c. All the others leave it out.", "The hull is built from a list of measured and predicted phases of these elements, in the same method. Most of those were relaxed by a learned potential and then loosely by DFT, which in a few left the potential's cell as it was.", "The energies of the metals with a U, and of O₂, F₂ and Cl₂, each have a shift that is fitted to measured formation enthalpies.", "A label such as O1 counts that element's sites, in the structure's order.", "The formation energy is relative to ω-Zr (not its usual form), W's fitted energy and O₂'s fitted energy.", "Our list of phases has no other structure of this formula, so none was compared.", "Its gap is called direct or indirect in the zone of the magnetic cell, which is twice as large as the crystal's primitive cell and folds its bands.", "The formation energy isn't corrected for spin–orbit coupling.", "The gap in r²SCAN+U may be too narrow, but a U on Mo or W can also open a gap in a crystal that is really a metal.", "The magnetic orders were compared without spin–orbit coupling, which is strong on W, and can change which is lowest.", "r²SCAN+U can choose the wrong magnetic order, or give one to a crystal that really has none.", "A U can give moments to a compound with one d electron that really has none, as it does the metal SrVO₃, and VO₂, whose ions really pair."], "caution": "Some of these results are doubtful; see the notes after them.", "structure": {"cell": {"a": 7.705, "c": 7.277}, "sites": [["Zr", "2a", 0, 0, 0], ["W", "8f", 0.25, 0.25, 0.25], ["O", "8h", 0.3014, 0.3014, 0], ["O", "16n", 0, 0.2339, 0.1809]], "relaxed_in": "r²SCAN+U (U = 3 eV on W)", "before_relaxation": {"source": "a calculated one from the Alexandria database", "space_group": "I4/mmm", "cell": {"a": 7.858, "c": 7.429}, "sites": [["Zr", "2a", 0, 0, 0], ["W", "8f", 0.25, 0.25, 0.25], ["O", "8h", 0.3006, 0.3006, 0], ["O", "16n", 0, 0.2307, 0.1804]]}}, "values": {"formation_energy_eV_per_atom": -2.316, "energy_above_hull_meV_per_atom": 111, "band_gap_eV": 0.41, "gap_is_direct": false, "least_direct_gap_eV": 0.52, "density_g_per_cm3": 7.83, "volume_Å3_per_atom": 12.7, "magnetic_order": "antiferromagnetic", "kind_of_order_is_decided_in_this_method": true, "net_moment_μB_per_formula_unit": 0.0, "band_gap_with_spin_orbit_eV": 0.23, "dimensions_of_bonding": 3, "is_polar": false, "nearest_neighbours_Å": {"W–O": 1.9, "Zr–O": 2.23}, "neighbours": {"Zr": "8 O at 2.23 Å [ZrO₈ cube]", "W": "6 O (2 at 1.90 and 4 at 1.99 Å) [WO₆ octahedron, angles 79 to 101°]", "O1": "2 W at 1.90 Å (146° apart)", "O2": "2 W at 1.99 Å (150° apart) and 1 Zr at 2.23 Å"}, "shortest_distances_of_other_pairs_Å": {"Zr–W": 3.28, "W–W": 3.64}, "lowest_mixture_of_other_formulas": [{"formula": "W17O47", "space_group": "P2/m", "share_of_atoms": 0.579, "formation_energy_eV_per_atom": -2.182, "structure_is_from": "the Materials Project"}, {"formula": "WO2", "space_group": "P4_2/mnm", "share_of_atoms": 0.244, "formation_energy_eV_per_atom": -1.988, "structure_is_from": "the Materials Project"}, {"formula": "ZrO2", "space_group": "P2_1/c", "share_of_atoms": 0.176, "formation_energy_eV_per_atom": -3.841, "structure_is_from": "the Materials Project"}], "energy_above_that_mixture_meV_per_atom": 111}, "notes_on_the_results": {"notes": ["Through its 8 O, Zr shares edges with 8 W. Through its 6 O, W shares edges with 2 Zr, and corners with 6 W (W–O–W 146 to 150°).", "Occupations of the d shells' natural orbitals, out of 1 for each spin, with U = 3 eV on W: W, majority 0.95, 0.38, 0.34, 0.30, 0.28 and minority 0.36, 0.34, 0.27, 0.25, 0.21.", "The electrons with a U may settle in several states, and this is the lowest that a search found in this cell.", "Its band edges weren't searched for again with spin–orbit coupling, so its gap with that may be too wide."]}, "run_times": {"relaxation_and_ground_state": ["The learned potential PET-MAD, first guess at the structure, which DFT may not use (17 atoms): 16 s on 4 vCPUs (Intel Xeon).", "r²SCAN+U single point, 18 runs: from 6 s (17 atoms, 45 k-points, spin-polarised) to 1.8 min (34 atoms, 48 k-points, spin-polarised, light settings) on 4 vCPUs, summing to 10 min.", "r²SCAN+U single point (34 atoms, 256 k-points, spin-polarised): 5 s on one H100 GPU.", "r²SCAN+U search for the lowest filling of the orbitals, 2 runs (spin-polarised, light settings): 11 s (34 atoms, 8 k-points) and 2.4 min (17 atoms, 16 k-points) on 4 vCPUs (AMD EPYC 9R45).", "r²SCAN+U relaxation, 3 runs (17 atoms): from 33 s (192 k-points, 7 steps) to 58 s (192 k-points, spin-polarised, 7 steps) on 4 vCPUs, summing to 2.3 min.", "r²SCAN+U relaxation, 2 runs (34 atoms, spin-polarised): 5 s (48 k-points, 6 steps) and 7 s (96 k-points, 7 steps) on one H100 GPU.", "r²SCAN+U single point with band energies, 2 runs (34 atoms, 256 k-points, spin-polarised): 4 s (bands at 34 k-points) and 4 s (bands at 55 k-points) on one H100 GPU.", "r²SCAN+U single point with band energies (34 atoms, 36 k-points, bands at 12 k-points, spin-polarised): 4 s on one H100 GPU.", "r²SCAN+U+SOC single point with band energies (34 atoms, 36 k-points, bands at 12 k-points): 3.7 min on 16 vCPUs (AMD EPYC).", "Together these used 2.0 vCPU-hours and 29 s of an H100."]}}